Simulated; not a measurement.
{"material": "amorphous SiO₂/largely crystalline HfO₂ with an oxide layer of Mo", "family": "dipole layers between amorphous silica and largely crystalline hafnia", "design": {"dopant": "Mo", "codopant": null, "share": 50}, "added_cations_1e14_per_cm2": {"Mo": 7.26}, "method": "Learned potentials made this structure. NEP89 quenched the two films, and PET-MAD relaxed them, and then, with every mass set to 25 u, melted the middle of the stack at 5000 K, held it at 3200 K for 4.5 ps, cooled it to 1400 K in 9 ps and then to 100 K, and relaxed it. r²SCAN at 500 eV (PAW, Γ point, dipole correction) then relaxed it for up to 12 steps, towards 0.12 eV/Å. Atoms tagged 0 stayed where the potentials put them, and those tagged 2 moved as one body. The undoped stacks' and crystalline oxides' values were calculated beforehand in the DFT code, with the same PAW files. A threshold shift is the vacuum step of a blank, which is the same stack with a layer of HfO₂, less this stack's.", "check_against_measurements": "This method missed its check: for six elements, differences between mean shifts were 0.32 V off, where 0.25 was allowed and predicting no change gives 0.44. That supports a large change's direction, and not its size. The other quantities are unchecked. No measured shift was compared for Mo.", "limits": "There is no silicon channel, gate metal or fixed charge, and the layer was put at the interface by hand. The potentials have no explicit long-range electrostatics. PET-MAD's energies favour large dipoles more than r²SCAN's do, so it probably exaggerates differences between layers. The slab's free faces can set its gap. The melt's height is fixed by an assumed volume for each oxide, which the added thickness mostly repeats.", "note": "This is one small glass. Its step scatters from glass to glass by 0.6 to 1.2 V, depending on the layer, so only the mean of many is a prediction. A state's shares are as the DFT code divides it among the atoms, and another division would give other shares.", "zero_of_the_shifts": "The blank only adds HfO₂ to HfO₂, which should shift nothing, yet its vacuum step lies 0.26 ± 0.05 V from that of the stack with no layer, for an unknown cause. So the zero of these shifts is unsure by about that much, and those from the blank were mostly more negative than the measured ones. This layer's mean shift is negative from the blank and positive from the stack with no layer, so the calculation doesn't show which way it moves a threshold.", "threshold_shift_of_all_cells_V": {"mean": -0.252, "standard_error": 0.083, "cells": 124, "mean_from_the_stack_with_no_layer": 0.008}, "r2SCAN": {"vacuum_step_hafnia_less_silica_eV": -2.293, "slab_gap_eV": 2.046, "highest_filled_state_shares": {"O": 0.94, "Si": 0.0, "Hf": 0.05, "Mo": 0.0}, "lowest_empty_state_shares": {"O": 0.34, "Si": 0.0, "Hf": 0.05, "Mo": 0.62}, "threshold_shift_V": 0.613, "largest_force_left_eV_per_angstrom": 0.113, "dopants": {"Mo": {"effective_coordination_number": 4.06, "oxygen_bond_angstrom": 1.799, "share_of_its_oxygens_on_Si": 0.27, "share_of_its_oxygens_on_Hf": 0.54}}, "Si_O_Si_bridges": 42, "oxygens_on_one_Si": 12, "O_O_bonds": 0}, "structure_from_the_learned_potentials": {"cell_angstrom": [10.5, 10.5, 31.0], "elements": "O O Si O O Si O Si Si O O O Si O O O O O O O O O O Si O O O O O Si Si O Si Si O O O O Si O O O O Si Si O Si Si Si O O Si Si O Si O O O Si O O O Si O Si O O Si O O O Si O O Hf O O O Hf O Hf O O O O O O Hf O O Hf O O O O O Hf O Hf O Hf O Hf O Hf Hf O Hf Hf Hf O Hf O O Hf O O Hf O Hf O Hf O O O O O O O O Hf Hf O Hf O O O O Hf O Hf O O O Mo O Mo O Mo O O O O O Mo O Mo O O O Mo O O Mo O O O O O O Mo O O O O O", "tags": "10111001000001111011110001100110010111100010001010000010110100100001101012122121121112211211112112221122221222212121212211221221111211122221121211111111111111111111111111111111", "positions_angstrom": [[6.619, 7.589, 11.369], [4.267, 9.809, 8.912], [3.46, 1.897, 11.509], [0.213, 5.149, 13.789], [2.236, 2.336, 12.492], [1.011, 0.326, 6.865], [6.202, 9.382, 6.992], [6.294, 0.993, 11.926], [4.406, 6.244, 7.334], [1.91, 1.123, 5.764], [3.037, 5.492, 7.724], [6.726, 3.792, 5.304], [10.164, 8.204, 6.752], [1.111, 6.43, 10.118], [8.589, 9.225, 11.377], [2.339, 9.073, 10.639], [7.536, 5.485, 15.214], [7.624, 4.59, 7.722], [0.164, 8.502, 15.74], [8.62, 4.436, 18.196], [4.208, 3.296, 11.089], [2.88, 1.093, 10.242], [8.337, 10.475, 7.982], [10.288, 6.881, 9.294], [7.386, 8.302, 9.031], [1.945, 3.998, 9.467], [6.912, 10.388, 12.915], [5.408, 3.419, 7.586], [9.9, 5.67, 8.288], [2.646, 8.64, 12.209], [7.454, 7.096, 14.852], [10.489, 1.35, 7.57], [3.357, 1.663, 6.29], [1.52, 4.968, 10.674], [8.288, 2.269, 6.651], [0.363, 4.098, 11.41], [2.65, 5.187, 11.84], [4.269, 3.97, 13.675], [7.905, 8.041, 10.536], [9.252, 4.658, 5.8], [2.946, 2.609, 7.571], [0.332, 9.541, 6.139], [4.704, 1.099, 12.239], [2.288, 4.052, 7.9], [7.985, 3.82, 6.332], [8.599, 2.178, 9.286], [7.352, 2.339, 10.309], [4.647, 9.438, 7.371], [2.788, 10.165, 9.488], [0.233, 6.815, 6.117], [1.908, 10.267, 8.089], [6.268, 4.406, 8.575], [8.918, 1.454, 7.889], [4.84, 5.424, 5.968], [4.112, 4.512, 12.152], [10.433, 8.205, 8.366], [4.148, 8.012, 12.286], [6.618, 3.748, 9.972], [7.622, 9.087, 7.646], [9.092, 6.944, 10.376], [4.16, 0.255, 6.518], [5.475, 5.844, 8.542], [3.511, 3.166, 14.837], [4.175, 7.852, 7.124], [10.364, 5.351, 6.756], [8.543, 8.26, 6.593], [1.026, 4.237, 6.898], [5.512, 7.161, 12.435], [6.118, 7.305, 13.947], [4.233, 2.712, 5.374], [6.436, 0.953, 10.261], [5.255, 3.833, 5.989], [5.587, 7.849, 22.053], [6.612, 0.828, 25.636], [6.78, 2.47, 21.557], [6.615, 4.327, 25.645], [1.361, 0.825, 25.636], [8.014, 0.82, 21.558], [2.657, 9.568, 25.267], [0.125, 9.619, 20.134], [6.926, 6.195, 21.611], [9.382, 2.575, 23.876], [5.502, 0.703, 22.013], [10.273, 2.559, 20.025], [1.448, 0.457, 15.564], [9.054, 7.827, 25.688], [6.66, 6.074, 23.684], [4.379, 4.63, 20.262], [5.496, 4.589, 22.015], [6.657, 9.577, 23.678], [1.509, 5.905, 21.561], [0.207, 0.842, 21.997], [4.058, 7.866, 18.348], [8.183, 7.888, 21.931], [6.661, 2.584, 23.682], [0.444, 7.803, 21.886], [9.468, 4.457, 20.058], [1.409, 6.071, 23.684], [2.659, 2.571, 25.27], [6.613, 7.828, 25.637], [6.888, 9.535, 21.612], [7.618, 7.884, 16.247], [7.908, 9.574, 25.262], [4.129, 9.57, 23.876], [10.495, 0.825, 24.162], [7.91, 2.573, 25.266], [5.613, 6.366, 20.006], [7.909, 6.074, 25.269], [2.658, 6.069, 25.271], [10.494, 7.824, 24.163], [3.802, 7.821, 25.694], [4.042, 0.795, 20.363], [3.807, 4.32, 25.696], [0.321, 6.008, 19.981], [5.243, 7.822, 24.166], [3.249, 6.702, 20.874], [4.132, 6.072, 23.883], [9.299, 0.737, 19.849], [1.361, 7.821, 25.639], [10.498, 4.325, 24.166], [3.082, 9.306, 20.475], [1.466, 9.75, 21.63], [9.054, 0.822, 25.687], [9.38, 9.575, 23.87], [2.666, 4.191, 21.29], [3.802, 0.816, 25.689], [1.412, 2.581, 23.683], [6.831, 2.537, 16.69], [0.199, 4.311, 21.979], [2.492, 1.87, 19.774], [0.697, 6.961, 14.665], [5.248, 4.324, 24.17], [2.749, 0.858, 21.99], [1.471, 2.457, 21.393], [3.974, 1.62, 14.928], [4.134, 2.574, 23.882], [1.407, 9.572, 23.68], [9.057, 4.322, 25.69], [5.243, 0.822, 24.164], [9.199, 0.218, 17.97], [9.113, 9.18, 16.698], [1.364, 4.324, 25.644], [8.178, 9.29, 19.978], [9.382, 6.074, 23.88], [9.443, 7.913, 20.204], [7.925, 4.188, 21.346], [8.796, 4.688, 16.392], [3.158, 5.265, 18.589], [0.761, 3.522, 13.173], [7.347, 2.301, 11.957], [4.943, 1.16, 18.362], [9.612, 7.905, 18.465], [5.04, 2.645, 20.516], [3.609, 9.291, 15.673], [2.914, 0.074, 14.824], [8.375, 6.332, 20.125], [2.466, 4.832, 17.032], [1.6, 7.706, 13.032], [3.856, 3.814, 16.314], [5.235, 5.626, 12.019], [8.629, 9.592, 13.308], [10.018, 2.459, 13.423], [8.725, 7.687, 13.859], [4.424, 7.939, 19.967], [7.498, 2.082, 19.49], [8.386, 10.108, 15.035], [10.138, 10.266, 13.104], [5.527, 9.462, 20.02], [2.643, 10.046, 13.058], [1.074, 3.986, 17.466], [6.149, 2.469, 18.238], [9.384, 3.265, 15.753], [5.523, 4.116, 18.552], [1.92, 3.47, 14.767], [2.147, 6.225, 15.914], [10.007, 5.928, 16.193]]}, "structure_after_r2SCAN": {"cell_angstrom": [10.5, 10.5, 31.0], "elements": "O O Si O O Si O Si Si O O O Si O O O O O O O O O O Si O O O O O Si Si O Si Si O O O O Si O O O O Si Si O Si Si Si O O Si Si O Si O O O Si O O O Si O Si O O Si O O O Si O O Hf O O O Hf O Hf O O O O O O Hf O O Hf O O O O O Hf O Hf O Hf O Hf O Hf Hf O Hf Hf Hf O Hf O O Hf O O Hf O Hf O Hf O O O O O O O O Hf Hf O Hf O O O O Hf O Hf O O O Mo O Mo O Mo O O O O O Mo O Mo O O O Mo O O Mo O O O O O O Mo O O O O O", "tags": "10111001000001111011110001100110010111100010001010000010110100100001101012122121121112211211112112221122221222212121212211221221111211122221121211111111111111111111111111111111", "positions_angstrom": [[6.578, 7.607, 11.327], [4.267, 9.809, 8.912], [3.409, 1.961, 11.518], [0.089, 5.241, 13.725], [2.188, 2.392, 12.512], [1.011, 0.326, 6.865], [6.202, 9.382, 6.992], [6.217, 1.035, 11.858], [4.406, 6.244, 7.334], [1.91, 1.123, 5.764], [3.037, 5.492, 7.724], [6.726, 3.792, 5.304], [10.164, 8.204, 6.752], [1.12, 6.452, 10.111], [8.625, 9.197, 11.297], [2.251, 9.126, 10.578], [7.313, 5.696, 15.052], [7.624, 4.59, 7.722], [0.04, 8.697, 15.672], [8.278, 4.775, 18.049], [4.178, 3.363, 11.12], [2.886, 1.134, 10.237], [8.337, 10.475, 7.982], [10.288, 6.881, 9.294], [7.386, 8.302, 9.031], [1.97, 4.009, 9.476], [6.832, 10.341, 12.731], [5.408, 3.419, 7.586], [9.9, 5.67, 8.288], [2.538, 8.716, 12.143], [7.332, 7.318, 14.757], [10.489, 1.35, 7.57], [3.357, 1.663, 6.29], [1.508, 4.985, 10.66], [8.288, 2.269, 6.651], [0.314, 4.128, 11.357], [2.576, 5.19, 11.892], [4.257, 4.007, 13.706], [7.892, 7.999, 10.513], [9.252, 4.658, 5.8], [2.946, 2.609, 7.571], [0.332, 9.541, 6.139], [4.654, 1.165, 12.25], [2.288, 4.052, 7.9], [7.985, 3.82, 6.332], [8.599, 2.178, 9.286], [7.336, 2.362, 10.285], [4.647, 9.438, 7.371], [2.788, 10.208, 9.471], [0.233, 6.815, 6.117], [1.908, 10.267, 8.089], [6.268, 4.406, 8.575], [8.918, 1.454, 7.889], [4.84, 5.424, 5.968], [4.068, 4.567, 12.195], [10.433, 8.205, 8.366], [4.042, 8.09, 12.191], [6.629, 3.789, 9.987], [7.622, 9.087, 7.646], [9.078, 6.903, 10.375], [4.16, 0.255, 6.518], [5.475, 5.844, 8.542], [3.443, 3.247, 14.86], [4.175, 7.852, 7.124], [10.364, 5.351, 6.756], [8.543, 8.26, 6.593], [1.026, 4.237, 6.898], [5.419, 7.279, 12.377], [6.004, 7.578, 13.869], [4.233, 2.712, 5.374], [6.343, 1.037, 10.195], [5.255, 3.833, 5.989], [5.226, 8.32, 21.824], [6.272, 1.282, 25.413], [6.425, 2.937, 21.326], [6.275, 4.781, 25.423], [1.021, 1.28, 25.414], [7.663, 1.301, 21.351], [2.316, 10.022, 25.045], [-0.256, 10.109, 19.98], [6.65, 6.596, 21.407], [9.042, 3.03, 23.654], [5.137, 1.156, 21.798], [9.954, 2.952, 19.821], [1.069, 0.771, 15.273], [8.713, 8.282, 25.466], [6.32, 6.528, 23.462], [4.063, 5.094, 20.039], [5.192, 5.022, 21.803], [6.317, 10.032, 23.456], [1.202, 6.282, 21.289], [-0.104, 1.294, 21.824], [3.795, 8.191, 18.194], [7.808, 8.426, 21.714], [6.321, 3.038, 23.46], [0.077, 8.216, 21.595], [9.219, 4.86, 19.839], [1.069, 6.526, 23.462], [2.319, 3.026, 25.048], [6.273, 8.283, 25.415], [6.492, 10.058, 21.391], [7.496, 8.116, 16.141], [7.568, 10.028, 25.04], [3.789, 10.024, 23.654], [10.155, 1.28, 23.94], [7.569, 3.028, 25.044], [5.38, 6.817, 19.821], [7.569, 6.528, 25.047], [2.317, 6.523, 25.049], [10.154, 8.278, 23.941], [3.462, 8.276, 25.472], [3.69, 1.24, 20.098], [3.467, 4.774, 25.474], [0.242, 6.124, 19.627], [4.903, 8.276, 23.944], [2.969, 7.079, 20.648], [3.791, 6.526, 23.661], [8.914, 1.219, 19.55], [1.02, 8.275, 25.417], [10.158, 4.779, 23.944], [2.744, 9.708, 20.276], [1.154, 10.22, 21.425], [8.713, 1.276, 25.465], [9.04, 10.03, 23.648], [2.383, 4.59, 21.124], [3.461, 1.27, 25.467], [1.071, 3.036, 23.46], [6.526, 3.018, 16.46], [-0.137, 4.738, 21.79], [2.104, 2.251, 19.537], [0.433, 7.148, 14.531], [4.908, 4.778, 23.948], [2.432, 1.31, 21.765], [1.137, 2.895, 21.18], [3.778, 1.674, 14.95], [3.793, 3.028, 23.66], [1.067, 10.027, 23.458], [8.716, 4.777, 25.468], [4.902, 1.276, 23.942], [8.963, 0.58, 17.726], [8.972, 9.459, 16.535], [1.024, 4.778, 25.422], [7.79, 9.812, 19.74], [9.041, 6.529, 23.658], [9.058, 8.508, 20.108], [7.582, 4.602, 21.107], [8.529, 4.891, 16.243], [2.86, 5.508, 18.369], [0.688, 3.643, 13.14], [7.342, 2.279, 11.931], [4.574, 1.635, 18.111], [9.3, 8.294, 18.397], [4.678, 3.079, 20.286], [3.045, 9.464, 15.752], [2.582, 0.235, 14.748], [8.312, 6.75, 20.153], [2.205, 4.949, 16.821], [1.45, 7.81, 12.933], [3.728, 3.89, 16.35], [5.153, 5.718, 12.073], [8.608, 9.73, 13.144], [9.962, 2.578, 13.439], [8.676, 7.802, 13.802], [4.133, 8.366, 19.812], [7.113, 2.454, 19.223], [8.296, 10.302, 14.845], [10.068, 10.488, 12.914], [5.172, 9.94, 19.777], [2.547, 10.119, 12.989], [0.793, 4.161, 17.279], [5.783, 2.942, 17.986], [9.118, 3.442, 15.669], [5.323, 4.612, 18.415], [1.875, 3.673, 14.763], [1.909, 6.346, 15.726], [9.752, 6.121, 16.042]]}, "run_times": ["melt and quench of 2 cells with the learned potential PET-MAD, 64 runs (176 atoms): 2,245 to 7,920 s each on 4 vCPUs (AMD EPYC, Intel Xeon).", "r²SCAN relaxation, 128 runs (176 atoms): 134 to 1,519 s each on 16 vCPUs (AMD EPYC, Intel Xeon).", "HSE06 single point, 4 runs (176 atoms): 613 to 1,022 s each on 16 vCPUs (AMD EPYC, Intel Xeon)."]}